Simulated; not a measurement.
{"step": "Rh(C2H4)2(Cp)* → Rh(cyclo[CCHCHCHCH])(C2H4)2* + H*", "covered_by": "(Cp)*, 3 in the cell, or 1.9 a nm²", "abbreviations": {"Cp": "cyclopentadienyl, C5H5"}, "face": "Rh(111)", "about": "Part of a network of reactions for the thermal atomic layer deposition of Rh on itself. The slab was cut from the crystal at rev-vdW-DF2's lattice (a = 3.811 Å), and is 6.6 Å thick, with its lowest 50% of atoms held. In rev-vdW-DF2's tests of this slab with Cl, CO and an adatom, a finer k-mesh than the energies' moved an energy of adsorption by up to 0.01 eV (0.6%), a wider cell (where the site was the same) by 0.04 eV (2.1%), and more held layers by 0.06 eV (3.0%), where the percentages are of those energies' mean size. The clean slab has no moment in rev-vdW-DF2, but r²SCAN+rVV10 has a magnetic state that is 3 meV an atom lower, which isn't used.", "method": "Plane-wave PAW DFT in our DFT code. rev-vdW-DF2 made the structures and vibrations, from starts that learned potentials proposed, and r²SCAN+rVV10, optB88-vdW and RPBE are single points on those structures. optB88-vdW is close kin to rev-vdW-DF2, so their agreement shows little. RPBE has no dispersion, so it binds large fragments too weakly, to the slab and to each other. A star marks what is adsorbed. Energies are electronic, with no zero-point energy unless they say so. PET-MAD ran with D3 dispersion. The slab is Rh100, with its lowest 50 atoms held, in a cell of 1.57 nm² by 27.5 Å, with a dipole correction. Its k-mesh is 2×2 shifted for structures and 3×3 for energies, which are extrapolated from a Gaussian smearing of 0.2 eV. Each energy had a search for lower electronic states. rev-vdW-DF2's also tested for a magnet, and the other methods have spin only where it found one. In a bond or a structure the slab's atoms are marked (s) and the layer's (l), and z is from the slab's highest atom under the layer alone. Atoms count as bonded within 1.22 times the sum of their covalent radii plus 0.1 Å, and hollows of different stacking aren't told apart. Wavenumbers are with the slab held still, so by the reduced mass the stretch of a bond to one of its atoms is too low, by up to about half where that atom is much the lighter. The layer is held still too, so the stretch of a heavy atom's bond to one of its light atoms can be several times too low. The layer's copies are spectators, and whatever the equation names is added to them. Every structure has that same count, which stay whole on the slab but are arranged anew, and its energy is taken against the layer alone, as its own search arranged it, which needn't be the lowest way. What is added can squeeze the spectators into the rest of a small cell, which can cost more than on a wide face at this coverage. Only a metal atom that is added, bare or in a complex, may bond to spectators, and not if one of its ligands is their like. Any other bond to one counts as another species, and so as another step. Whether such a layer would form, or last at a process's temperature, isn't tested here. Each reactant and product is at its lowest found, in a cell of its own with the whole layer. But Rh(C2H4)2(Cp)* was sought by landing the free molecule, so a lower form may lie behind a barrier. A path may pass through such a form, and the values still count from the given one.", "the_layer_alone_in_rev-vdW-DF2": {"copies_by_their_bonds": {"C to 1 Rh (×5)": 3}}, "search": "The learned potential PET-MAD began 18 scans and 40 guesses with the bonds half made, tried tops in 64 further arrangements of the spectators, and refined the lowest. DFT tried 3 of its lowest paths, and a lower one may exist. Moves between sites, of the spectators too, are taken to be faster than the step.", "known_errors": ["Against 15 barriers of small molecules on Ru, Rh, Ir and NiAl, derived from measurements (three are those of functionals that match molecular beams, one of them RPBE), the mean absolute error was 0.41 eV (46% of the mean size) in rev-vdW-DF2, 0.50 (55%) in r²SCAN+rVV10, 0.35 (39%) in optB88-vdW and 0.16 (18%) in RPBE. On average rev-vdW-DF2 put the 7 from the gas 0.56 eV (77%) too low, the 5 splittings on the surface 0.29 eV (31%) too low and the 3 recombinations 0.28 eV (22%) too high. In rev-vdW-DF2, 29 differences between them of over 0.2 eV (0.87 on average) were 58% off, and 86% had the right sign. So rev-vdW-DF2 missed our pass mark (0.2 eV and 25%, with differences under 50% off and 85% right in sign). RPBE met it. Trends between faces are barely tested. No measured case had a halogen, a precursor or a large ligand, or was on Mo or a silicide.", "In all 26 whole reactions that were checked against tabulated enthalpies (of metal halides, carbonyls and RuO₄), all four methods put the way from the gaseous precursor to the film too far uphill, by a mean 1.6 to 1.9 eV a molecule (47% to 57% of the mean size). Their spread doesn't show this error, and how it's shared among the steps is unknown.", "That check is of clean faces. Among spectators only two values were checked, water's binding among O on Ru and CO's barrier to burning among O on Rh (with 0.44 of a layer, against the measured 0.5), and the mean absolute error was 0.18 eV (20% of the mean size) in rev-vdW-DF2, 0.33 (37%) in r²SCAN+rVV10, 0.18 (21%) in optB88-vdW and 0.27 (30%) in RPBE. These are too few for a pass.", "A lower arrangement may exist. A fragment that is no step's reactant has seldom had such a start.", "Of 161 random states and tops on covered faces, a search twice as long from another seed found one lower by over 0.1 eV for 29 (18%), by 1.12 eV at most, and only a higher one for 25. It found one for 1 of the 2 that had none.", "In 14 random cases with no spin in the narrower cells, VASP's r²SCAN+rVV10 gave the saddles' heights over their two ends within 0.008 eV of this program's on average (1.0% of their mean size), and 0.04 eV at worst."], "outcome": "The top is a saddle that was converged on DFT's forces, with a negative curvature along its mode. DFT relaxations from its two sides gave the structures before and after it. Those could stop at 0.05 eV/Å, so either may be a shelf and no true minimum.", "top_above_the_reactants_eV": {"covered": {"rev-vdW-DF2": 0.41, "r²SCAN+rVV10": 0.38, "optB88-vdW": 0.44, "RPBE": 0.39, "range": "0.06 eV, 15% of their mean size (0.06 eV without RPBE)"}, "clean": {"rev-vdW-DF2": 0.59, "r²SCAN+rVV10": 0.61, "optB88-vdW": 0.6, "RPBE": 0.58}}, "top_above_the_free_molecule_eV": {"covered": {"rev-vdW-DF2": -0.57, "r²SCAN+rVV10": -0.91, "optB88-vdW": -0.6, "RPBE": 1.38, "range": "2.29 eV, 265% of their mean size (0.34 eV without RPBE)", "signs": "differ, but only by RPBE's"}, "clean": {"rev-vdW-DF2": -0.82, "r²SCAN+rVV10": -1.17, "optB88-vdW": -0.78, "RPBE": 0.84}}, "rise_of_the_top_from_the_clean_face_eV": {"rev-vdW-DF2": 0.25, "r²SCAN+rVV10": 0.26, "optB88-vdW": 0.18, "RPBE": 0.53, "range": "0.35 eV, 115% of their mean size (0.08 eV without RPBE)", "signs": "agree"}, "rates": {"about": "By transition-state theory, at kT/h over the highest in free energy of the top and the two sides, with no tunnelling, diffusion or count of equivalent paths. Where two fragments meet, a constant is per site, and is to be multiplied by both coverages. The adsorbate's atoms vibrate harmonically on a rigid slab, with imaginary modes and those under 50 cm⁻¹ raised to that, which understates the entropy of what is loosely bound. They leave out the layer's own vibrations and the entropy of its arrangements. The products apart have no energy here, so no rise to them is counted.", "°C": [200, 300, 400], "forward": {"rev-vdW-DF2_zero_point_change_to_the_top_eV": -0.1, "rev-vdW-DF2_prefactor_over_the_top_at_300_°C_per_s": "9.7e+12", "log10_rate_constant_per_s": {"rev-vdW-DF2": [9.7, 10.3, 10.8], "r²SCAN+rVV10": [10.0, 10.5, 10.9], "optB88-vdW": [9.4, 10.0, 10.5], "RPBE": [9.9, 10.5, 10.9], "range": [0.6, 0.5, 0.4], "range_without_RPBE": [0.6, 0.5, 0.4]}}, "from_the_gas": {"about": "Of an ideal gas that is trapped at every collision, and then either leaves or takes this step, on 15 sites a nm². It assumes a free way to where the path begins, which may be a ready hole in the layer, so the real chance may be orders of magnitude lower.", "collisions_per_site_and_s_at_10_Pa": [5400.0, 4900.0, 4500.0], "log10_chance_per_collision_if_the_way_in_is_free": {"rev-vdW-DF2": [0.0, 0.0, -0.1], "r²SCAN+rVV10": [0.0, 0.0, 0.0], "optB88-vdW": [0.0, 0.0, 0.0], "RPBE": [-18.0, -15.5, -13.8], "range": [18.0, 15.5, 13.8], "range_without_RPBE": [0.0, 0.0, 0.1]}}}, "in_rev-vdW-DF2": {"apart": {"Rh(C2H4)2(Cp)*": "C to 1 Rh (×4)", "H*": "H to 3 Rh"}, "along_the_path": {"before": {"eV_against_the_top_on_the_structures_mesh": -0.38, "parting_C22–H23_Å": 1.09, "bonded": "C to 1 Rh (×3)"}, "top": {"eV_against_the_top_on_the_structures_mesh": 0.0, "parting_C22–H23_Å": 1.51, "bonded": "C to 1 Rh; C to 2 Rh; H to 1 Rh"}, "after": {"eV_against_the_top_on_the_structures_mesh": -0.65, "parting_C22–H23_Å": 2.96, "bonded": "C to 1 Rh (×2); C to 3 Rh; H to 3 Rh"}}, "at_the_top": {"bonds_to_the_slab_Å": {"C20–Rh(s)": [2.33], "C22–Rh(s)": [2.04, 2.37], "H23–Rh(s)": [1.63]}, "own_bonds_Å": {"Rh1–C2": 2.12, "Rh1–C5": 2.14, "C2–C5": 1.41, "Rh1–C8": 2.14, "Rh1–C11": 2.14, "C8–C11": 1.41, "Rh1–C14": 2.19, "Rh1–C16": 2.24, "C14–C16": 1.43, "Rh1–C18": 2.25, "C16–C18": 1.42, "Rh1–C20": 2.38, "C18–C20": 1.45, "Rh1–C22": 2.4, "C14–C22": 1.48, "C20–C22": 1.46}, "bader_charge_e": -0.12, "bader_charges_e": {"Rh1": 0.5, "C2": -0.08, "C5": -0.11, "C8": -0.09, "C11": -0.1, "C14": -0.15, "C16": -0.07, "C18": -0.1, "C20": -0.13, "C22": -0.2}, "work_function_eV": {"the_layer_alone": 4.02, "with_it": 3.79}, "wavenumbers_cm-1": "733i 23 40 49 62 66 75 139 147 196 201 206 227 283 331 358 395 408 469 487 492 516 555 680 705 730 755 790 799 801 804 806 855 885 891 918 932 944 953 956 993 1032 1058 1098 1179 1185 1194 1201 1233 1282 1342 1377 1417 1426 1479 1489 1801 2990 3006 3007 3026 3052 3069 3070 3079 3092 3107 3113 3134", "to_the_nearest_spectators_Å": ["H15–H(l) 2.50", "H6–H(l) 2.59", "H13–H(l) 2.64"], "structure_Å": "Rh1 0.00 0.00 3.97; C2 -1.69 -0.85 4.94; H3 -1.51 -1.03 6.01; H4 -2.57 -0.24 4.73; C5 -1.20 -1.77 3.99; H6 -1.69 -1.85 3.00; H7 -0.66 -2.66 4.30; C8 1.05 0.06 5.83; H9 1.66 0.96 5.88; H10 0.38 -0.07 6.68; C11 1.48 -1.06 5.09; H12 1.16 -2.06 5.37; H13 2.44 -1.03 4.56; C14 -1.06 1.03 2.36; H15 -2.13 0.83 2.21; C16 -0.51 2.04 3.21; H17 -1.08 2.78 3.78; C18 0.90 1.90 3.18; H19 1.62 2.50 3.74; C20 1.26 0.92 2.17; H21 2.23 0.43 2.13; C22 0.03 0.37 1.60; H23 0.00 -1.13 1.58; Rh(s) 1.23 1.51 -0.09; Rh(s) -0.14 -0.85 -0.02; H(l) -4.42 -0.13 2.45; H(l) -1.97 -4.35 2.37; H(l) 2.68 -2.59 2.44"}}, "notes": ["In RPBE the reactant lies above the free molecule at this structure, so barriers and rates from that state mean little there."], "doubts": ["The barrier to getting through the layer from the gas has no estimate here, and may be what limits this step."], "run_times": ["a search for a fragment's layers with the learned potential PET-MAD (160 atoms): 1,438 s on 16 vCPUs (AMD EPYC).", "anneals by molecular dynamics, and relaxations with a learned potential, and not DFT (130 atoms): 100 s on one shared H100.", "relaxations with a learned potential, and not DFT (130 atoms): 1 s on one shared H100.", "rev-vdW-DF2 relaxation of a slab in our DFT code, 4 runs (130 atoms): 118 to 147 s each on 16 vCPUs (AMD EPYC).", "rev-vdW-DF2 single point on a slab in our DFT code, with a search for lower electronic states, 4 runs (130 to 153 atoms): 163 to 1,182 s each on 16 vCPUs (AMD EPYC, Intel Xeon).", "a search for a fragment's poses with the learned potential PET-MAD (123 atoms): 1,338 s on 16 vCPUs (AMD EPYC).", "a search for a step's saddles with the learned potential PET-MAD, 2 runs (123 to 153 atoms): 2,639 to 5,184 s each on 16 vCPUs (AMD EPYC, Intel Xeon).", "a search for a fragment's poses among spectators with the learned potential PET-MAD (153 atoms): 494 s on 16 vCPUs (Intel Xeon).", "rev-vdW-DF2 search for a saddle and its ends in our DFT code, with the learned potential PET-MAD choosing the steps (153 atoms): 8,413 s on 16 vCPUs (Intel Xeon).", "r²SCAN+rVV10 single point on a slab in our DFT code, with a search for lower electronic states, 2 runs (130 to 153 atoms): 820 to 989 s each on 16 vCPUs (Intel Xeon).", "optB88-vdW single point on a slab in our DFT code, with a search for lower electronic states, 2 runs (130 to 153 atoms): 141 to 238 s each on 16 vCPUs (AMD EPYC, Intel Xeon).", "RPBE single point on a slab in our DFT code, with a search for lower electronic states, 2 runs (130 to 153 atoms): 123 to 162 s each on 16 vCPUs (AMD EPYC).", "rev-vdW-DF2 force constants of an adsorbate by finite differences in our DFT code, 4 runs (153 atoms): 1,744 to 4,982 s each on 16 vCPUs (AMD EPYC, Intel Xeon)."]}